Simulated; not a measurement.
{"formula": "Cs3IBr2", "space_group": "P-3m1", "property": "orbital make-up of the electronic states", "method": {"name": "r²SCAN+rVV10, with Löwdin's projections of the states", "program": "our DFT code", "known_error": "In our tests on 61 crystals, our DFT code and VASP agreed within 0.05 eV on a centre and 1 point on a share nine times in ten, but another choice of orbitals often changes a share by 10 to 60% of itself, and typically moves a centre by 0.1 eV, or by 0.3 for an early metal's d and 0.7 for a metal's p."}, "notes": ["Our DFT code projects the states on free atoms' orbitals, made orthogonal by Löwdin's method, and our own script averages over energy, so counts and shares are approximate.", "A shell's centre is the mean energy of the middle 80% of its filled states, over all its element's atoms, and its marks are the means around their 10% and 90% points. Its count includes its share of the bonds, so a formally empty shell has one too.", "Energies are from the valence-band top, and states are counted down to −17 eV. A shell may have gaps between its marks, so its centre is a mean and needn't be a level. Weight in a distant band can pull a mark far out, and the centre too.", "The shares of the highest filled and the lowest empty state are means over any states that are degenerate with them. Those within 0.3 eV can differ, since a flatter band nearby can outweigh that state.", "The empty d shell of Cs isn't projected on, so the other atoms' shares take in part of that weight.", "These states are calculated without spin–orbit coupling, which would split Br 4p, Cs 5p and I 5p.", "The remaining notes are on the crystal's structure and ground state.", "The gap of a halide in r²SCAN+rVV10 is typically 25 to 35% too narrow, by our tests.", "With spin–orbit coupling a gap in r²SCAN+rVV10 is usually too narrow, so it needn't be nearer the real one than the gap without."], "caution": "Some of these results are doubtful; see the notes after them.", "values": {"filled_shells": {"Cs 5p": {"electrons_per_atom": 6.0, "centre_eV": -6.77, "lower_mark_eV": -6.9, "upper_mark_eV": -6.7}, "I 5p": {"electrons_per_atom": 5.8, "centre_eV": -0.24, "lower_mark_eV": -0.6, "upper_mark_eV": -0.1}, "Br 4p": {"electrons_per_atom": 5.8, "centre_eV": -0.8, "lower_mark_eV": -1.0, "upper_mark_eV": -0.6}}, "shares_within_0.3_eV_of_the_valence_band_top_percent": {"I 5p": 90, "Br 4p": 6, "the rest": 4}, "shares_within_0.3_eV_of_the_conduction_band_bottom_percent": {"Br 4p": 1, "I 5p": 1, "the rest": 98}, "shares_of_the_highest_filled_state_percent": {"I 5p": 95, "Br 4p": 4, "the rest": 2}, "shares_of_the_lowest_empty_state_percent": {"the rest": 100}}, "structure": {"cell": {"a": 5.211, "c": 12.759}, "sites": [["Cs", "1a", 0, 0, 0], ["Cs", "2d", "1/3", "2/3", 0.3171], ["I", "1b", 0, 0, 0.5], ["Br", "2d", "1/3", "2/3", 0.8416]], "relaxed_in": "r²SCAN+rVV10", "starting_structure": "a calculated one from the Open Quantum Materials Database"}, "ground_state": {"method": "r²SCAN+rVV10", "program": "our DFT code", "energy_above_hull_meV_per_atom": 44, "magnetic_order": "none"}, "notes_on_the_results": {"notes": ["The highest energy at which Cs 5p holds most of the states is −6.63 eV, and the next band begins 5.45 eV above that.", "The rest of the states lies in shells that aren't named, such as most elements' outer s, or in no orbital, as between the atoms. At the conduction-band bottom it is so large that the named shells are a poor description. Most metals' empty p shells aren't projected on, so their neighbours' counts and shares take in part of that weight."]}, "run_times": {"this_property": ["Our DFT code, r²SCAN+rVV10 single point with density of states (6 atoms, 108 k-points, 720-point k-mesh for the density of states): 18 s on 16 vCPUs (Intel Xeon)."]}}